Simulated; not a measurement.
{"series": "Ions by the loss of C5Me5 from Rh(C5Me5)(C2H4)ₙ, in the gas", "what_changes": "the number of C2H4 ligands, n", "about": "These values are gathered from the members' own records, and the series may have further members that aren't given here. A pair of members is compared in the methods that have both. The methods disagree on it if two put it in opposite orders, each by more than any stated margin, and it's otherwise too close to tell if one is within that margin. Signs are counted likewise. A percentage is null where the mean size is within the margin. Agreement between methods doesn't show that they're right.", "quantities": [{"quantity": "the threshold at 0 K of dissociative attachment, with the electron on what is lost, in eV", "methods_and_checks": ["A threshold is the least energy that an electron has to bring for the parts at rest, with no barrier or resonance calculated, and a negative one means that the step gives out energy. Single points in PySCF, in a triple-zeta basis with diffuse functions (quadruple zeta for CCSD(T)), on ωB97X-D3(BJ) structures, with a shared spin–orbit shift and, unless the value is vertical, zero-point energy. A member may never have been made. Each ion has the lowest form that any start reached. Other isomers weren't searched for, and may lie lower. Thresholds of attachment aren't checked against measurements."], "members": [{"member": "e⁻ + Rh(C5Me5) → Rh + C5Me5⁻", "note": "The doublet of Rh lies too close to its quartet to be sure of its spin. One determinant may give only part of the spin–orbit lowering of the free Rh, so thresholds that produce it may be too high.", "ωB97M-V": 1.79, "PBE0-D3(BJ)": 1.63, "r²SCAN-D4": 1.75, "B2GP-PLYP-D3(BJ)": 1.79}, {"member": "e⁻ + Rh(C5Me5)(C2H4) → Rh(C2H4) + C5Me5⁻", "ωB97M-V": 1.88, "PBE0-D3(BJ)": 1.93, "r²SCAN-D4": 2.12, "B2GP-PLYP-D3(BJ)": 2.36}], "agreement": {"margin": 0.05, "all methods": {"on_each_member's_sign": {"agree": 2, "disagree": 0}, "on_each_pair's_order": {"agree": 1, "disagree": 0}}, "PBE0-D3(BJ) against ωB97M-V": {"on_each_member's_sign": {"agree": 2, "disagree": 0}, "on_each_pair's_order": {"agree": 1, "disagree": 0}, "mean_difference": -0.055, "mean_absolute_difference_as_percent_of_the_mean_size": 5.7, "mean_absolute_difference_in_changes_between_members_as_percent_of_their_mean_size": 233.3}, "r²SCAN-D4 against ωB97M-V": {"on_each_member's_sign": {"agree": 2, "disagree": 0}, "on_each_pair's_order": {"agree": 1, "disagree": 0}, "mean_difference": 0.1, "mean_absolute_difference_as_percent_of_the_mean_size": 7.6, "mean_absolute_difference_in_changes_between_members_as_percent_of_their_mean_size": 311.1}, "B2GP-PLYP-D3(BJ) against ωB97M-V": {"on_each_member's_sign": {"agree": 2, "disagree": 0}, "on_each_pair's_order": {"agree": 1, "disagree": 0}, "mean_difference": 0.24, "mean_absolute_difference_as_percent_of_the_mean_size": 13.1, "mean_absolute_difference_in_changes_between_members_as_percent_of_their_mean_size": 533.3}}}, {"quantity": "the threshold at 0 K of dissociative ionisation, in eV", "methods_and_checks": ["A threshold is the least energy that an electron has to bring for the parts at rest, with no barrier or resonance calculated, and a negative one means that the step gives out energy. Single points in PySCF, in a triple-zeta basis with diffuse functions (quadruple zeta for CCSD(T)), on ωB97X-D3(BJ) structures, with a shared spin–orbit shift and, unless the value is vertical, zero-point energy. A member may never have been made. Each ion has the lowest form that any start reached. Other isomers weren't searched for, and may lie lower. The check that follows covers only the members that are marked as within it. On 16 measured thresholds of dissociative ionisation (of halomethanes, three hydrides and three carbonyls), ωB97M-V is off by a mean of 0.25 eV (2.1%), which passes the limit of 3% that was set beforehand, as do its trends."], "members": [{"member": "e⁻ + Rh(C5Me5) → Rh⁺ + C5Me5 + 2 e⁻", "note": "One determinant may give only part of the spin–orbit lowering of the free Rh⁺, so thresholds that produce it may be too high.", "ωB97M-V": 10.16, "PBE0-D3(BJ)": 10.35, "r²SCAN-D4": 10.61, "B2GP-PLYP-D3(BJ)": 10.5}, {"member": "e⁻ + Rh(C5Me5)(C2H4) → Rh(C2H4)⁺ + C5Me5 + 2 e⁻", "ωB97M-V": 10.17, "PBE0-D3(BJ)": 10.23, "r²SCAN-D4": 10.44, "B2GP-PLYP-D3(BJ)": 10.87}], "agreement": {"margin": 0.05, "all methods": {"on_each_member's_sign": {"agree": 2, "disagree": 0}, "on_each_pair's_order": {"agree": 0, "disagree": 1}}, "PBE0-D3(BJ) against ωB97M-V": {"on_each_member's_sign": {"agree": 2, "disagree": 0}, "on_each_pair's_order": {"agree": 0, "disagree": 0, "too_close_to_tell": 1}, "mean_difference": 0.125, "mean_absolute_difference_as_percent_of_the_mean_size": 1.2, "mean_absolute_difference_in_changes_between_members_as_percent_of_their_mean_size": null}, "r²SCAN-D4 against ωB97M-V": {"on_each_member's_sign": {"agree": 2, "disagree": 0}, "on_each_pair's_order": {"agree": 0, "disagree": 0, "too_close_to_tell": 1}, "mean_difference": 0.36, "mean_absolute_difference_as_percent_of_the_mean_size": 3.5, "mean_absolute_difference_in_changes_between_members_as_percent_of_their_mean_size": null}, "B2GP-PLYP-D3(BJ) against ωB97M-V": {"on_each_member's_sign": {"agree": 2, "disagree": 0}, "on_each_pair's_order": {"agree": 0, "disagree": 0, "too_close_to_tell": 1}, "mean_difference": 0.52, "mean_absolute_difference_as_percent_of_the_mean_size": 5.1, "mean_absolute_difference_in_changes_between_members_as_percent_of_their_mean_size": null}}}, {"quantity": "the threshold at 0 K of dissociative attachment, with the electron on what remains, in eV", "methods_and_checks": ["A threshold is the least energy that an electron has to bring for the parts at rest, with no barrier or resonance calculated, and a negative one means that the step gives out energy. Single points in PySCF, in a triple-zeta basis with diffuse functions (quadruple zeta for CCSD(T)), on ωB97X-D3(BJ) structures, with a shared spin–orbit shift and, unless the value is vertical, zero-point energy. A member may never have been made. Each ion has the lowest form that any start reached. Other isomers weren't searched for, and may lie lower. Thresholds of attachment aren't checked against measurements."], "members": [{"member": "e⁻ + Rh(C5Me5) → Rh⁻ + C5Me5", "note": "One determinant may give only part of the spin–orbit lowering of the free Rh⁻, so thresholds that produce it may be too high.", "ωB97M-V": 2.05, "PBE0-D3(BJ)": 1.91, "r²SCAN-D4": 1.89, "B2GP-PLYP-D3(BJ)": 2.13}, {"member": "e⁻ + Rh(C5Me5)(C2H4) → Rh(C2H4)⁻ + C5Me5", "note": "In ωB97M-V, Rh(C2H4)⁻ is a mixture of spins (⟨S²⟩ is 0.53, against 0.00 for a pure singlet), and no energy is corrected for that.", "ωB97M-V": 2.84, "PBE0-D3(BJ)": 2.67, "r²SCAN-D4": 2.62, "B2GP-PLYP-D3(BJ)": 3.39}], "agreement": {"margin": 0.05, "all methods": {"on_each_member's_sign": {"agree": 2, "disagree": 0}, "on_each_pair's_order": {"agree": 1, "disagree": 0}}, "PBE0-D3(BJ) against ωB97M-V": {"on_each_member's_sign": {"agree": 2, "disagree": 0}, "on_each_pair's_order": {"agree": 1, "disagree": 0}, "mean_difference": -0.155, "mean_absolute_difference_as_percent_of_the_mean_size": 6.3, "mean_absolute_difference_in_changes_between_members_as_percent_of_their_mean_size": 3.8}, "r²SCAN-D4 against ωB97M-V": {"on_each_member's_sign": {"agree": 2, "disagree": 0}, "on_each_pair's_order": {"agree": 1, "disagree": 0}, "mean_difference": -0.19, "mean_absolute_difference_as_percent_of_the_mean_size": 7.8, "mean_absolute_difference_in_changes_between_members_as_percent_of_their_mean_size": 7.6}, "B2GP-PLYP-D3(BJ) against ωB97M-V": {"on_each_member's_sign": {"agree": 2, "disagree": 0}, "on_each_pair's_order": {"agree": 1, "disagree": 0}, "mean_difference": 0.315, "mean_absolute_difference_as_percent_of_the_mean_size": 12.9, "mean_absolute_difference_in_changes_between_members_as_percent_of_their_mean_size": 59.5}}}]}